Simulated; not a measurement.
{"formula": "Cu2ZnSnS4", "space_group": "I-4", "property": "point defect", "of": {"defect": "Al on Sn's site"}, "method": {"name": "HSE06 supercell at one k-point, with the atoms held where r²SCAN left them after a search in PBEsol, and corrected for its size", "program": "VASP 6.6.1, with our DFT code for the band gap and the permittivities, and pydefect 0.10.1 for the correction", "known_error": "Only two deep acceptors' levels were checked, which were 0.06 and 0.13 eV deeper than measured."}, "notes": ["Only the nearest neighbours are listed, so longer bonds may be left out.", "A shallow level's depth isn't the hybrid's own, since the model takes its mass and permittivity from the study in r²SCAN.", "The remaining notes are on the crystal's structure and ground state.", "r²SCAN puts Cu's and Ag's filled d levels too high, so such a compound's gap is typically 0.6 to 1.1 eV too narrow, and can close."], "caution": "Some of these results are doubtful; see the notes after them.", "values": {"host_band_gap_eV": 1.31, "stable_charges": [0, -1], "transition_levels": [{"charges": "0/-1", "above_valence_band_eV": 0.06, "below_conduction_band_eV": 1.25, "kind": "shallow acceptor"}]}, "structure": {"cell": {"a": 5.414, "c": 10.823}, "sites": [["Cu", "2a", 0, 0, 0], ["Cu", "2c", 0, 0.5, 0.25], ["Zn", "2b", 0, 0, 0.5], ["Sn", "2d", 0, 0.5, 0.75], ["S", "8g", 0.2422, 0.2642, 0.3791]], "relaxed_in": "r²SCAN", "starting_structure": "a measured one from the Crystallography Open Database"}, "ground_state": {"method": "r²SCAN", "program": "our DFT code", "energy_above_hull_meV_per_atom": 2, "magnetic_order": "none"}, "notes_on_the_results": {"notes": ["Charges from +1 to −1 were calculated, in a supercell of 48 atoms whose images lie 10.1 Å apart. There, at one mean-value k-point, away from Γ, VASP relaxed six defect structures with PBEsol, and then, with r²SCAN, the best at each charge that the defect held. A relaxation stops, often at its first step in the second functional, once it is predicted to gain under 4 meV more in the first or 8 meV in the second, and that gain is counted. One that runs out of steps may have up to 50 meV left. The size correction (after Kumagai and Oba) uses a static permittivity of 10.8 to 11.3 by axis, from our DFT code's perturbation theory with r²SCAN. That functional gives this crystal a direct gap of only 0.48 eV, so the permittivity is a rough one, from a coarse k-mesh that avoids the points of high symmetry.", "VASP then ran HSE06 on two of the defect's structures and on the perfect cell, with the atoms held. Those are the states that were stable in r²SCAN or might become so, and the hybrid hasn't tested any other charge. The valence-band top is the perfect cell's highest level, moved by r²SCAN's step from its k-point to the true top, and the gap of 1.3 eV is HSE06's by our DFT code. These values leave out spin–orbit coupling, which hardly changes the ground state's gap.", "As the Fermi level rises through the gap, the defect's charge goes from 0 to −1. (0/−1) is shallow: no deeper state of its hole was found, and a hydrogen-like model with a calculated band mass of 0.5 free-electron masses binds it by roughly 0.057 eV. No positive state was found to be stable in the gap.", "Counting from the valence-band top, the study from r²SCAN's energies, in the same gap, has (0/−1) shallow, about 0.057 eV from the valence-band top by a hydrogen-like model.", "At a charge of −1, it has 4 S at 2.27 Å, where Sn had 4 S at 2.44 Å.", "In HSE06 some of the charge is in a band at a charge of 0, so that state is left out.", "These further numbers aren't settled. A state at a charge of 0 isn't counted, since some of the charge is in a band. If it is counted, then by HSE06's own states, at 0 and −1, (0/−1) lies 0.16 eV above the valence-band top. The energy of so spread a hole depends on the cell. At its one k-point, the perfect crystal's highest filled level lies 0.16 eV below the valence-band top, and the hole gains up to 0.14 eV by exchange with itself."]}, "run_times": {"this_property": ["Our DFT code, HSE06 single point with band energies (8 atoms, 5×5×5 k-mesh, bands at 1 k-point): 61 s on 16 vCPUs (AMD EPYC).", "Our DFT code, r²SCAN single point with band energies (8 atoms, 128 k-points, bands at 4 k-points): 10 s on 4 vCPUs (AMD EPYC).", "Our DFT code, r²SCAN DFPT permittivity and Born charges with their ground state (8 atoms, 4×4×4 k-mesh): 4.4 min on 4 vCPUs (AMD EPYC).", "Our DFT code, r²SCAN DFPT Γ-point phonons with their ground state (8 atoms, 4×4×4 k-mesh): 4.3 min on 16 vCPUs (AMD EPYC).", "pydefect, finite-size charge corrections, 6 runs: 2 to 4 s each on 4 vCPUs (Intel Xeon), summing to 18 s.", "Its runs, timed or not, include those on the perfect crystal, and the semilocal search for the defect's structures."]}}